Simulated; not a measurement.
{"material": "amorphous Zr₅₀Ti₃₆Bi₁₄ oxide", "nominal_atomic_percent": {"Bi": 4.78, "O": 65.87, "Ti": 12.29, "Zr": 17.06}, "how_its_cells_were_made": "The learned potential PET-MAD-S 1.6 cooled 6 melts of about 99 atoms (starting temperature 3800 to 4300 K) at 84 to 94 K/ps, with its pressure corrected to DFT's, to 45% of their starting temperature, and then to 300 K in a few ps. VASP, in r²SCAN+rVV10 without spin, then relaxed each glass's atoms and volume at 0 K. Springs kept the hot anions from pairing. So fast a quench leaves more disorder than a real glass has, and the composition may really crystallise or unmix.", "cell": "Number 1 of 6. One cell's values scatter about the glass's.", "atoms_in_the_cell": {"Bi": 4, "O": 64, "Ti": 12, "Zr": 17}, "structure": {"method": "A learned potential's quench, last relaxed in r²SCAN+rVV10 by our DFT code.", "cubic_cell_side_angstrom": 10.675, "positions_angstrom": {"Bi": [[5.95, 10.63, 4.95], [3.44, 3.68, 9.16], [7.69, 4.73, 2.99], [3.3, 2.32, 4.57]], "O": [[1.81, 5.27, 1.77], [8.28, 0.31, 5.03], [7.71, 3.55, 5.35], [6.74, 0.66, 1.91], [10.15, 8.95, 8.29], [8.91, 0.61, 10.67], [7.13, 7.85, 6.59], [0.82, 2.46, 10.61], [2.06, 4.25, 4.7], [8.77, 3.51, 10.15], [0.72, 0.62, 8.8], [0.88, 8.37, 3.84], [6.13, 2.02, 10.21], [1.53, 10.65, 1.4], [7.73, 8.9, 1.13], [10.57, 5.65, 4.99], [7.85, 8.03, 9.1], [7.24, 3.01, 8.17], [4.81, 8.89, 0.87], [1.46, 2.37, 2.7], [2.18, 7.15, 6.49], [7.54, 5.63, 9.75], [2.06, 9.64, 7.52], [6.26, 10.04, 8.09], [4.29, 3.52, 3.03], [2.33, 4.79, 7.22], [3.79, 0.95, 1.25], [4.72, 7.8, 8.72], [7.99, 5.45, 7.36], [10.55, 5.63, 7.47], [4.68, 6.38, 0.87], [1.44, 10.53, 5.07], [5.27, 1.5, 3.77], [2.82, 6.49, 3.82], [2.99, 9.62, 9.89], [5.41, 4.6, 8.87], [5.52, 6.14, 3.41], [4.39, 3.67, 5.84], [10.46, 8.98, 0.12], [3.61, 9.58, 3.33], [7.86, 6.26, 4.54], [4.46, 1.13, 8.44], [6.35, 1.61, 6.48], [10.22, 2.68, 4.96], [2.78, 5.68, 9.48], [9.12, 1.83, 2.44], [6.5, 8.54, 3.72], [7.69, 6.4, 1.6], [3.97, 10.23, 6.07], [8.37, 0.76, 8.12], [4.42, 7.71, 5.37], [6.32, 3.91, 1.16], [9.91, 4.58, 2.71], [9.78, 9.97, 2.7], [10.09, 5.98, 9.9], [9.93, 3.15, 7.74], [10.19, 0.45, 6.47], [2.25, 8.18, 1.36], [10.28, 7.26, 1.88], [5.51, 5.83, 6.45], [1.82, 2.26, 6.68], [9.47, 8.52, 5.88], [1.59, 7.68, 9.26], [3.49, 3.33, 0.62]], "Ti": [[3.36, 9.82, 1.56], [0.55, 8.99, 1.8], [6.82, 3.77, 10.07], [0.91, 9.45, 9.22], [1.27, 0.56, 6.89], [8.35, 0.04, 1.57], [1.55, 6.34, 8.04], [6.31, 1.22, 8.43], [10.36, 2.84, 3.1], [9.16, 4.89, 8.86], [6.12, 7.2, 4.91], [2.06, 1.9, 1.08]], "Zr": [[0.66, 3.96, 6.2], [8.32, 9.38, 7.64], [5.36, 2.13, 1.71], [8.95, 7.35, 0.25], [6.25, 3.88, 6.62], [8.59, 1.9, 6.28], [3.71, 5.23, 2.21], [6.42, 6.71, 8.29], [9.87, 1.84, 9.5], [3.41, 7.53, 10.34], [6.15, 7.73, 1.91], [2.7, 8.81, 4.97], [4.12, 9.85, 8.13], [9.11, 6.55, 6.02], [10.16, 9.96, 4.69], [0.77, 6.17, 3.16], [3.47, 5.66, 5.63]]}}, "density": {"method": "The volume that VASP's r²SCAN+rVV10 gave after the learned potential's quench.", "known_error": "It was 4% from the measured density (root mean square) in 45 oxide glasses and dense films.", "g_per_cm3": 5.44}, "thermal_conductivity": {"method": "Calculated by the harmonic theory of Allen and Feldman, in r²SCAN+rVV10 without spin, by our plane-wave PAW DFT code. That relaxed the cell's atoms again at its volume, to 0.003 eV/Å, and found its force constants by perturbation theory, at 500 eV and Γ. They were interpolated to 4×4×4 wavevectors, with the long-ranged forces of the Born charges. A mode's diffusivity sums its couplings to the others by the heat flux, and we gave that sum's delta function a Gaussian's standard deviation of 1.2 meV, which is four spacings of the lower half of the modes. The modes have Bose–Einstein statistics, and the structure is frozen at every temperature. Anharmonicity, the long free paths of sound waves, any electrons' heat and a film's interfaces are left out.", "known_error": "It usually reads low, and it failed its check on films. For about 55 bulk oxide glasses at room temperature, it gave a median 0.8 of the measured value, and 0.65 to 1.1 for eight in ten. About a quarter of those were measured as diffusivities, which we multiplied by our own heat capacities. For 19 oxide and nitride films the median was 0.8 too, but that range was 0.5 to 1.6, and it predicted the changes between one laboratory's films no better than assuming none. In–Zn and In–Ga–Zn oxides read 0.45 to 0.75, and no oxide of Hf or Zr could be checked. Other temperatures are nearly unchecked, and the cold values can be much lower still, as Si₃N₄'s was at 100 K.", "at_300_k_w_per_m_k": 0.94, "along_x_y_and_z_at_300_k_w_per_m_k": [0.962, 0.945, 0.912], "by_temperature_w_per_m_k": {"100 K": 0.438, "150 K": 0.63, "200 K": 0.77, "250 K": 0.869, "300 K": 0.94, "400 K": 1.03, "500 K": 1.08, "600 K": 1.11}}, "dielectric_response": {"method": "Perturbation theory in r²SCAN+rVV10 by our DFT code, on a shifted 2×2×2 mesh, with the ions' part from the harmonic modes at Γ. One soft mode can dominate that part in a cell.", "known_error": "These weren't themselves checked against measurements. In 356 oxide cells both constants were a median 2% above those of a method in VASP, whose static constant erred by about 25% against measured oxides. That one was 1.6 to 1.8 times too high for five of nine films with much La or Zr, and only 0.4 to 0.6 of the four highest measured constants, those of Nb₂O₅, SrTa₂O₆, LaLuO₃ and a bismuth borate.", "electronic_dielectric_constant": 5.05, "static_dielectric_constant": 30.0, "mean_born_charges_e": {"Bi": 4.41, "O": -2.59, "Ti": 4.87, "Zr": 5.29}}, "run_times": ["r²SCAN+rVV10 relaxation, perturbation theory with a field and Allen–Feldman sums in our DFT code (97 atoms): 373 s on 16 vCPUs (AMD EPYC)."]}